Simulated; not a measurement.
{"material": "amorphous Hf₈₆Ta₁₄ oxide", "family": "amorphous high-κ oxides", "design": {"base": "Hf", "second": "Ta", "second_percent": 14, "third": null, "third_percent": 0, "fourth": null, "fourth_percent": 0, "nitrogen": 0}, "nominal_atomic_percent": {"Hf": 28.01, "O": 67.43, "Ta": 4.56}, "method": "One cell of this glass, which learned potentials quenched from the melt and DFT then relaxed. One cell's values scatter about the glass's. Springs kept the hot anions from pairing. So fast a quench leaves more disorder than a real glass has, and the composition may really crystallise or unmix. VASP then calculated the cells in r²SCAN+rVV10 at one k-point, without spin. A cell counts as relaxed if no force is over 0.15 eV/Å. A learned potential proposes how the ions follow a strain or a field, and directions in which it slides are pinned. That can leave one cell's modulus a fifth too high. The moduli are Voigt's averages, an upper bound. Neighbours are counted within 1.32 times the cation's usual distance to its three nearest anions, and their means are over the cations. The mean bond length averages each kind of bond's median. The formation energy is from the elements' crystals and molecules, whose runs had their own cutoff and k-meshes, with no correction. The electrons' responses are plain r²SCAN's. The spectrum is of independent electrons on a finer mesh, with the empty bands raised by HSE06's shift. Tauc's line is fitted where α is 30,000 to 200,000 per cm, and no gap is given where it ends well below the cells' lowest transitions. The index is at 633 nm, from ε∞ in a finite field, with that spectrum's dispersion.", "check_against_measurements": {"summary": "Against measurements on dense films and bulk glasses of oxides and oxynitrides, this method's mean error, and its root-mean-square error in a change, were: density 1% low and 5% (45 cases); Young's modulus 18% low and 21% (29 cases); index 1% high and 3% (34 cases); dielectric constant κ 3% low and 37% (76 cases); Tauc gap 13% low and 23% (31 cases, and 1 with no value). Over amorphous materials of all sorts, they were 1% high and 2% for 50 bond lengths, and 1% high and 13% for 53 coordination numbers. No formation energy or thermal conductivity was compared.", "properties": {"density": {"bar": "met", "least_change_taken_as_resolved": "12%"}, "Young's modulus": {"bar": "missed, with an error in a change of 21% (23% among films), against a bar of 11% and 64% for predicting no change", "least_change_taken_as_resolved": "26%"}, "refractive index": {"bar": "missed, with an error in a change of 4.1% among films, against a bar of 3.5% and 19% for predicting no change", "least_change_taken_as_resolved": "7%"}, "dielectric constant κ": {"bar": "missed, with an error in a change of 37% (45% among films), against a bar of 15% and 90% for predicting no change", "least_change_taken_as_resolved": "57%"}, "Tauc gap": {"bar": "missed, with an error in a change of 23%, against a bar of 9% and 39% for predicting no change", "least_change_taken_as_resolved": "26%"}, "mean bond length": {"bar": "missed, with an error in a change of 2.7% among films, against a bar of 2% and 22% for predicting no change", "least_change_taken_as_resolved": "4%"}, "mean coordination number": {"bar": "missed, with an error in a change of 13% (15% among films), against a bar of 10% and 69% for predicting no change", "least_change_taken_as_resolved": "17%"}}}, "atoms_in_the_cell": {"Hf": 28, "O": 66, "Ta": 4}, "density_g_per_cm3": 8.88, "youngs_modulus_gpa": 135.571, "mean_coordination": 6.25, "mean_bond_length_angstrom": 2.094, "formation_energy_ev_per_atom": -3.609, "static_dielectric_constant": 16.74, "refractive_index": 2.061, "tauc_gap_ev": 5.274, "bulk_modulus_gpa": 109.733, "shear_modulus_gpa": 52.381, "electronic_dielectric_constant": 4.119, "hse06_gap_between_levels_at_gamma_ev": 4.818, "failures": [], "structure_from_the_learned_potential": {"cubic_cell_side_angstrom": 10.853, "positions_angstrom": {"Hf": [[8.448, 4.504, 1.849], [9.239, 9.912, 3.858], [5.021, 5.366, 3.133], [5.987, 9.913, 3.98], [10.764, 2.254, 4.488], [3.138, 2.749, 2.676], [6.58, 7.703, 1.338], [1.436, 5.277, 5.877], [6.7, 9.136, 7.077], [1.909, 9.691, 9.386], [0.117, 10.207, 6.666], [4.008, 10.479, 1.404], [8.339, 1.567, 8.199], [2.294, 10.772, 4.219], [0.284, 2.739, 10.631], [0.81, 5.052, 2.305], [4.894, 0.787, 8.828], [4.573, 5.476, 6.935], [5.657, 2.362, 0.543], [2.915, 7.383, 1.765], [3.45, 8.48, 6.761], [7.393, 4.784, 5.994], [4.874, 2.419, 5.52], [1.918, 2.296, 7.288], [10.134, 7.695, 0.691], [7.658, 1.854, 3.627], [3.384, 4.19, 10.333], [4.194, 7.291, 9.637]], "O": [[0.164, 8.803, 8.103], [4.072, 2.336, 9.949], [8.3, 8.212, 0.658], [6.787, 5.626, 7.876], [5.323, 0.334, 10.761], [9.131, 1.026, 4.798], [2.009, 9.458, 5.764], [1.964, 3.633, 0.937], [9.967, 6.778, 9.684], [6.621, 0.138, 7.909], [5.562, 3.702, 6.97], [9.349, 0.162, 7.32], [5.971, 7.488, 10.391], [7.248, 2.793, 1.785], [10.745, 1.17, 0.906], [9.323, 3.117, 3.286], [7.54, 9.577, 5.376], [3.841, 1.593, 7.201], [1.327, 0.345, 8.177], [3.505, 8.665, 0.192], [2.132, 9.217, 2.382], [2.947, 4.019, 6.513], [3.895, 9.984, 8.443], [10.327, 4.098, 0.983], [0.461, 9.239, 10.8], [0.352, 5.944, 4.253], [2.793, 5.584, 2.888], [8.229, 8.215, 7.907], [2.536, 7.945, 8.535], [5.055, 9.226, 5.769], [3.516, 6.099, 0.279], [3.177, 1.655, 4.582], [9.715, 2.165, 9.411], [10.163, 8.712, 5.283], [10.267, 9.219, 2.186], [7.666, 10.792, 2.949], [8.216, 8.028, 3.509], [4.726, 1.459, 2.083], [4.328, 3.708, 4.075], [6.874, 3.184, 4.89], [3.698, 5.44, 8.73], [5.976, 0.941, 4.666], [4.052, 10.154, 3.547], [5.1, 7.519, 7.657], [5.771, 9.445, 1.93], [6.822, 2.243, 9.501], [1.014, 1.009, 5.787], [8.154, 4.702, 10.595], [4.75, 7.277, 2.68], [8.926, 6.355, 6.204], [1.257, 3.338, 3.436], [6.729, 5.681, 2.016], [1.652, 3.199, 9.115], [3.068, 6.611, 5.992], [5.742, 5.738, 5.133], [0.434, 6.128, 7.251], [9.716, 6.194, 2.258], [0.281, 0.217, 3.507], [2.301, 0.87, 2.292], [1.088, 6.716, 1.193], [5.543, 4.328, 10.188], [2.329, 0.056, 0.083], [8.162, 3.441, 7.494], [4.472, 3.87, 1.491], [8.286, 5.262, 4.113], [0.436, 3.427, 6.103]], "Ta": [[9.36, 6.781, 4.332], [7.083, 4.267, 9.175], [9.887, 7.289, 7.938], [0.807, 10.512, 1.496]]}}, "structure_relaxed_by_dft": {"cubic_cell_side_angstrom": 10.822, "positions_angstrom": {"Hf": [[8.417, 4.492, 1.857], [9.186, 9.891, 3.847], [5.006, 5.357, 3.132], [5.961, 9.858, 3.966], [10.72, 2.245, 4.486], [3.129, 2.753, 2.684], [6.594, 7.689, 1.362], [1.453, 5.232, 5.809], [6.685, 9.096, 7.054], [1.913, 9.641, 9.371], [0.138, 10.163, 6.65], [3.994, 10.464, 1.402], [8.315, 1.555, 8.174], [2.276, 10.74, 4.206], [0.284, 2.738, 10.61], [0.803, 5.038, 2.296], [4.894, 0.784, 8.801], [4.567, 5.448, 6.917], [5.643, 2.36, 0.539], [2.911, 7.371, 1.77], [3.439, 8.436, 6.728], [7.387, 4.766, 5.97], [4.859, 2.408, 5.509], [1.911, 2.28, 7.274], [10.106, 7.679, 0.676], [7.615, 1.845, 3.614], [3.366, 4.18, 10.304], [4.186, 7.264, 9.613]], "O": [[0.18, 8.774, 8.093], [4.064, 2.328, 9.929], [8.282, 8.213, 0.61], [6.775, 5.619, 7.841], [5.305, 0.333, 10.73], [9.083, 1.02, 4.787], [2.0, 9.413, 5.74], [1.95, 3.62, 0.96], [9.967, 6.73, 9.646], [6.611, 0.139, 7.867], [5.569, 3.678, 6.974], [9.343, 0.17, 7.287], [5.949, 7.462, 10.393], [7.221, 2.794, 1.787], [10.682, 1.189, 0.937], [9.298, 3.114, 3.282], [7.533, 9.546, 5.358], [3.833, 1.579, 7.187], [1.342, 0.341, 8.155], [3.446, 8.65, 0.169], [2.119, 9.203, 2.384], [2.959, 3.982, 6.483], [3.899, 9.941, 8.421], [10.286, 4.099, 0.978], [0.439, 9.228, 10.757], [0.339, 5.932, 4.226], [2.789, 5.571, 2.901], [8.235, 8.199, 7.867], [2.533, 7.908, 8.495], [5.05, 9.171, 5.741], [3.501, 6.081, 0.297], [3.176, 1.649, 4.571], [9.694, 2.157, 9.387], [10.126, 8.661, 5.251], [10.228, 9.189, 2.18], [7.629, 10.761, 2.922], [8.134, 8.009, 3.457], [4.705, 1.464, 2.081], [4.316, 3.707, 4.074], [6.824, 3.188, 4.851], [3.68, 5.421, 8.708], [5.953, 0.926, 4.65], [4.039, 10.139, 3.536], [5.087, 7.486, 7.641], [5.742, 9.423, 1.906], [6.8, 2.232, 9.477], [1.021, 0.999, 5.764], [8.123, 4.694, 10.566], [4.74, 7.279, 2.705], [8.904, 6.321, 6.175], [1.264, 3.357, 3.479], [6.703, 5.667, 2.007], [1.665, 3.195, 9.102], [3.062, 6.576, 5.961], [5.729, 5.725, 5.133], [0.47, 6.109, 7.19], [9.67, 6.194, 2.246], [0.264, 0.217, 3.508], [2.278, 0.881, 2.297], [1.084, 6.71, 1.206], [5.513, 4.324, 10.153], [2.309, 0.076, 0.089], [8.153, 3.421, 7.455], [4.463, 3.867, 1.492], [8.25, 5.248, 4.089], [0.427, 3.407, 6.109]], "Ta": [[9.326, 6.779, 4.297], [7.057, 4.255, 9.139], [9.883, 7.248, 7.897], [0.791, 10.491, 1.491]]}}, "run_times": ["melt and quench on the learned potential PET-MAD-S 1.6 (with VASP's single points, to correct its pressure), 5 runs (98 atoms): 3,164 to 7,635 s each on 4 vCPUs (AMD EPYC, Intel Xeon).", "r²SCAN+rVV10 relaxation in VASP, 6 runs (98 to 102 atoms): 410 to 1,609 s each on 16 vCPUs (AMD EPYC, Intel Xeon).", "r²SCAN response to a field in VASP, 4 runs (98 to 102 atoms): 1,669 to 2,129 s each on 16 vCPUs (AMD EPYC).", "r²SCAN+rVV10 force constants in VASP, 4 runs (98 to 102 atoms): 548 to 684 s each on 16 vCPUs (AMD EPYC, Intel Xeon).", "r²SCAN+rVV10 elastic constants in VASP, 6 runs (98 to 102 atoms): 1,200 to 2,119 s each on 16 vCPUs (AMD EPYC, Intel Xeon).", "HSE06 levels in VASP, 4 runs (98 to 102 atoms): 203 to 363 s each on 16 vCPUs (AMD EPYC, Intel Xeon).", "r²SCAN optical spectrum in VASP, 4 runs (98 to 102 atoms): 509 to 821 s each on 16 vCPUs (AMD EPYC, Intel Xeon).", "melt and quench on the learned potential PET-MAD-S 1.6 (102 atoms): 5,994 s on 4 vCPUs (AMD EPYC)."]}